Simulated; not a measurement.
{"material": "amorphous SiO₂/largely crystalline HfO₂ with an oxide layer of 50% Ce and 50% Yb, at 3.6×10¹⁴ cations/cm²", "family": "thinner and thicker dipole layers between amorphous silica and largely crystalline hafnia", "design": {"dopant": "Ce", "codopant": "Yb", "share": 50, "cations": 4}, "added_cations_1e14_per_cm2": {"Ce": 1.81, "Yb": 1.81}, "method": "Learned potentials made this structure. NEP89 quenched the two films, and PET-MAD relaxed them, and then, with every mass set to 25 u, melted the middle of the stack at 5000 K, held it at 3200 K for 4.5 ps, cooled it to 1400 K in 9 ps and then to 100 K, and relaxed it. r²SCAN in VASP at 420 eV (PAW, Γ point, dipole correction) then relaxed it for up to 12 steps, towards 0.12 eV/Å. Atoms tagged 0 stayed where the potentials put them, and those tagged 2 moved as one body. A threshold shift is the vacuum step of a blank, which is the same stack with a layer of HfO₂, less this stack's. The learned potential is poor for open 4f shells, so it melted Lu in place of Yb, and only the DFT relaxation tells the two apart. There Yb is trivalent, with its 4f electrons held in the core, so their levels are left out of the gap. Our DFT code has no PAW file of Eu, Gd or Yb with 4f in the core, so VASP calculated these cells. The undoped ones are our DFT code's. The blank's layer has as many cations as this one. What HSE06 adds to the blank is taken from a blank with eight. No cell was tested for whether bonds still join the silica to the hafnia.", "check_against_measurements": "At this dose the method failed its check. With La, Al and Y, mean shifts from the blank were 0.165 V off, where predicting no shift gives 0.166, though the three came out in the measured order. From the stack with no layer, which wasn't the check's zero, they were 0.05 V off. The measured values were interpolated or scaled from other doses, and the other elements and quantities are unchecked at this one. No measured shift was compared for Ce. No measured shift was compared for Yb.", "limits": "There is no silicon channel, gate metal or fixed charge, and the layer was put at the interface by hand. The potentials have no explicit long-range electrostatics. PET-MAD's energies favour large dipoles more than r²SCAN's do, so it probably exaggerates differences between layers. The slab's free faces can set its gap. The melt's height is fixed by an assumed volume for each oxide, which the added thickness mostly repeats.", "note": "This is one small glass. Its step scatters from glass to glass by 0.6 to 1.2 V, depending on the layer, so only the mean of many is a prediction. A state's shares are of its weight inside VASP's PAW spheres, and another division would give other shares.", "zero_of_the_shifts": "The blank only adds HfO₂ to HfO₂, which should shift nothing, yet its vacuum step lies 0.21 ± 0.05 V from that of the stack with no layer, for an unknown cause. So the zero of these shifts is unsure by about that much, and those from the blank were mostly more negative than the measured ones.", "threshold_shift_of_all_cells_V": {"mean": -0.228, "standard_error": 0.074, "cells": 122, "mean_from_the_stack_with_no_layer": -0.015}, "r2SCAN": {"vacuum_step_hafnia_less_silica_eV": -2.248, "slab_gap_eV": 1.195, "highest_filled_state_shares": {"O": 0.95, "Si": 0.01, "Hf": 0.0, "Yb": 0.03, "Ce": 0.01}, "lowest_empty_state_shares": {"O": 0.01, "Si": 0.0, "Hf": 0.0, "Yb": 0.0, "Ce": 0.99}, "threshold_shift_V": 0.542, "largest_force_left_eV_per_angstrom": 0.077, "dopants": {"Ce": {"effective_coordination_number": 3.32, "oxygen_bond_angstrom": 2.084, "share_of_its_oxygens_on_Si": 0.71, "share_of_its_oxygens_on_Hf": 0.29}, "Yb": {"effective_coordination_number": 5.06, "oxygen_bond_angstrom": 2.212, "share_of_its_oxygens_on_Si": 0.4, "share_of_its_oxygens_on_Hf": 0.6}}, "Si_O_Si_bridges": 41, "oxygens_on_one_Si": 14, "O_O_bonds": 0}, "structure_from_the_learned_potentials": {"cell_angstrom": [10.5, 10.5, 28.0], "elements": "O O O O O Si Si O Si Si Si Si O O O O O O Si O O O Si O Si Si O Si Si O O O O O O Si O O O O Si O O O O Si Si Si O O O Si Si Si O O O O O O O Si O O O Si O O Si Si O O Hf Hf O Hf Hf O Hf O O O O O Hf O O O O Hf O O Hf Hf Hf Hf Hf O Hf O O Hf Hf O O O O O O O O Hf O O Hf O Hf O O O O O Hf O O Hf O O O O O Hf O O O O Hf O Hf O O O Hf O Yb O O O O Ce O Ce O Yb O", "tags": "11100010101011010011110001001100010111001110101101010011110111000111000021212112221112111112212111112221211122222222222121111112212221112112122211111111111", "positions_angstrom": [[8.03, 2.869, 11.072], [1.031, 7.937, 9.421], [5.361, 8.012, 11.827], [3.056, 2.138, 5.28], [9.836, 2.84, 7.573], [6.588, 8.017, 8.53], [8.957, 6.584, 12.021], [6.633, 6.939, 7.325], [2.609, 8.263, 9.262], [5.746, 5.693, 6.837], [6.75, 1.92, 10.776], [9.728, 3.36, 6.018], [9.489, 9.697, 10.437], [10.339, 3.651, 16.881], [7.892, 8.933, 8.375], [2.629, 0.824, 11.228], [4.562, 0.267, 6.447], [6.863, 2.815, 7.513], [5.902, 6.632, 11.219], [4.079, 4.348, 17.084], [5.96, 1.579, 12.214], [6.511, 7.098, 9.815], [1.737, 2.535, 6.114], [1.404, 1.349, 7.19], [3.181, 6.99, 6.693], [0.671, 6.417, 9.882], [0.522, 5.616, 8.522], [4.098, 9.515, 7.314], [9.907, 9.557, 11.991], [3.788, 9.472, 17.13], [2.936, 9.624, 8.466], [5.341, 8.984, 8.203], [10.031, 4.957, 6.144], [0.741, 2.621, 11.918], [1.696, 6.51, 6.292], [1.817, 2.188, 10.806], [3.051, 8.653, 10.77], [1.932, 5.869, 10.736], [3.284, 7.019, 8.328], [5.412, 4.876, 8.199], [4.994, 8.655, 13.255], [0.809, 1.793, 9.571], [4.698, 5.537, 11.084], [1.871, 3.975, 6.882], [2.877, 3.444, 10.676], [6.883, 3.196, 5.918], [3.135, 4.93, 11.408], [10.306, 2.422, 15.788], [3.531, 8.483, 6.191], [9.309, 8.111, 12.584], [0.426, 2.668, 5.158], [2.599, 9.814, 11.818], [5.512, 3.273, 8.313], [0.095, 1.511, 8.145], [9.706, 6.411, 10.59], [4.79, 7.447, 14.296], [1.028, 9.514, 12.271], [9.688, 5.577, 13.044], [6.562, 4.777, 5.788], [7.342, 0.604, 9.932], [5.092, 3.515, 14.062], [8.511, 10.191, 9.218], [9.449, 0.382, 8.048], [4.343, 6.039, 6.113], [8.344, 2.953, 5.31], [6.015, 2.296, 13.765], [5.676, 2.685, 9.81], [3.694, 9.644, 13.033], [0.892, 5.282, 6.984], [4.426, 1.811, 6.071], [4.299, 2.592, 7.494], [5.72, 2.302, 5.223], [7.355, 1.778, 22.412], [9.36, 0.019, 17.227], [2.102, 0.635, 22.831], [0.603, 7.985, 18.681], [3.855, 1.785, 22.412], [5.324, 6.948, 18.653], [7.86, 0.28, 14.353], [2.1, 5.888, 22.839], [0.352, 3.038, 20.833], [9.102, 8.328, 22.781], [8.735, 6.232, 15.506], [7.64, 6.461, 18.084], [5.8, 5.259, 17.637], [5.607, 0.634, 22.835], [7.37, 3.812, 17.321], [5.497, 1.7, 18.597], [10.426, 6.586, 17.452], [7.405, 2.413, 18.745], [6.412, 8.844, 16.816], [0.35, 5.564, 21.025], [3.85, 7.038, 22.409], [2.217, 0.251, 17.504], [9.103, 9.696, 21.303], [3.788, 2.989, 18.564], [7.076, 8.304, 18.639], [1.955, 6.323, 15.216], [8.975, 5.222, 17.324], [5.569, 4.074, 19.275], [9.1, 5.886, 22.842], [0.352, 1.781, 22.412], [5.604, 9.699, 21.306], [7.396, 0.601, 17.617], [5.602, 5.89, 22.839], [3.703, 1.519, 16.939], [0.157, 3.068, 14.412], [2.114, 9.533, 19.204], [7.355, 0.313, 21.014], [5.602, 3.077, 22.786], [9.103, 3.073, 22.795], [2.102, 9.702, 21.303], [2.099, 8.329, 22.775], [0.352, 8.29, 20.822], [7.353, 7.035, 22.411], [0.352, 0.316, 21.017], [9.102, 4.445, 21.32], [7.362, 3.036, 20.833], [5.599, 8.331, 22.781], [9.19, 0.236, 12.846], [3.853, 8.29, 20.823], [2.289, 7.012, 18.64], [0.465, 2.985, 18.797], [0.622, 9.316, 17.139], [2.059, 1.678, 18.88], [5.432, 0.332, 17.028], [9.262, 4.253, 19.195], [7.357, 8.285, 20.825], [3.851, 5.563, 21.026], [5.928, 5.804, 15.767], [3.856, 0.316, 21.019], [5.602, 4.451, 21.317], [2.104, 3.076, 22.787], [2.082, 4.159, 19.188], [9.405, 1.575, 18.682], [8.71, 9.419, 15.551], [0.351, 7.037, 22.409], [6.449, 9.302, 13.788], [3.814, 8.206, 18.746], [9.101, 0.63, 22.833], [9.032, 9.109, 18.852], [7.354, 5.562, 21.025], [2.1, 4.449, 21.316], [3.854, 3.038, 20.83], [4.015, 5.256, 14.773], [2.971, 4.992, 12.972], [8.965, 1.492, 15.756], [7.329, 6.258, 12.032], [7.67, 2.426, 13.809], [9.432, 3.28, 12.636], [5.537, 9.531, 19.202], [0.193, 6.916, 14.999], [5.961, 1.091, 15.017], [6.888, 7.566, 15.207], [0.72, 1.294, 16.553]]}, "structure_after_r2SCAN": {"cell_angstrom": [10.5, 10.5, 28.0], "elements": "O O O O O Si Si O Si Si Si Si O O O O O O Si O O O Si O Si Si O Si Si O O O O O O Si O O O O Si O O O O Si Si Si O O O Si Si Si O O O O O O O Si O O O Si O O Si Si O O Hf Hf O Hf Hf O Hf O O O O O Hf O O O O Hf O O Hf Hf Hf Hf Hf O Hf O O Hf Hf O O O O O O O O Hf O O Hf O Hf O O O O O Hf O O Hf O O O O O Hf O O O O Hf O Hf O O O Hf O Yb O O O O Ce O Ce O Yb O", "tags": "11100010101011010011110001001100010111001110101101010011110111000111000021212112221112111112212111112221211122222222222121111112212221112112122211111111111", "positions_angstrom": [[7.935, 2.794, 11.135], [1.013, 7.921, 9.431], [5.234, 7.807, 11.904], [3.056, 2.138, 5.28], [9.836, 2.84, 7.573], [6.588, 8.017, 8.53], [8.915, 6.473, 12.017], [6.633, 6.939, 7.325], [2.592, 8.261, 9.256], [5.746, 5.693, 6.837], [6.666, 1.844, 10.776], [9.728, 3.36, 6.018], [9.438, 9.68, 10.464], [10.049, 3.418, 16.931], [7.892, 8.933, 8.375], [2.52, 0.786, 11.342], [4.562, 0.267, 6.447], [6.863, 2.815, 7.513], [5.865, 6.525, 11.189], [3.826, 4.089, 17.138], [5.856, 1.452, 12.189], [6.473, 7.143, 9.844], [1.737, 2.535, 6.114], [1.404, 1.349, 7.19], [3.181, 6.99, 6.693], [0.678, 6.392, 9.888], [0.522, 5.616, 8.522], [4.098, 9.515, 7.314], [9.821, 9.462, 12.017], [3.518, 9.232, 17.203], [2.936, 9.624, 8.466], [5.341, 8.984, 8.203], [10.031, 4.957, 6.144], [0.622, 2.625, 11.909], [1.696, 6.51, 6.292], [1.742, 2.148, 10.85], [3.018, 8.652, 10.77], [1.956, 5.847, 10.713], [3.284, 7.019, 8.328], [5.412, 4.876, 8.199], [4.841, 8.474, 13.308], [0.787, 1.738, 9.587], [4.694, 5.403, 11.013], [1.871, 3.975, 6.882], [2.817, 3.378, 10.681], [6.883, 3.196, 5.918], [3.126, 4.867, 11.362], [10.07, 2.176, 15.852], [3.531, 8.483, 6.191], [9.23, 8.0, 12.568], [0.426, 2.668, 5.158], [2.509, 9.749, 11.855], [5.512, 3.273, 8.313], [0.095, 1.511, 8.145], [9.727, 6.313, 10.624], [4.596, 7.297, 14.38], [0.94, 9.418, 12.289], [9.603, 5.481, 13.095], [6.562, 4.777, 5.788], [7.303, 0.57, 9.916], [4.938, 3.328, 14.089], [8.504, 10.187, 9.213], [9.449, 0.382, 8.048], [4.343, 6.039, 6.113], [8.344, 2.953, 5.31], [5.861, 2.105, 13.778], [5.638, 2.655, 9.804], [3.576, 9.506, 13.087], [0.892, 5.282, 6.984], [4.426, 1.811, 6.071], [4.299, 2.592, 7.494], [5.72, 2.302, 5.223], [7.059, 1.502, 22.449], [9.068, -0.221, 17.293], [1.806, 0.358, 22.869], [0.318, 7.751, 18.727], [3.558, 1.508, 22.449], [5.041, 6.697, 18.711], [7.677, 0.071, 14.382], [1.803, 5.612, 22.877], [0.056, 2.761, 20.87], [8.806, 8.051, 22.818], [8.506, 5.932, 15.54], [7.358, 6.234, 18.092], [5.524, 5.01, 17.695], [5.311, 0.358, 22.872], [7.092, 3.581, 17.39], [5.217, 1.449, 18.658], [10.12, 6.36, 17.508], [7.119, 2.17, 18.792], [6.144, 8.627, 16.898], [0.054, 5.287, 21.062], [3.554, 6.762, 22.446], [1.948, 0.007, 17.573], [8.807, 9.419, 21.34], [3.513, 2.738, 18.607], [6.779, 8.038, 18.704], [1.709, 6.006, 15.279], [8.69, 4.969, 17.384], [5.279, 3.821, 19.322], [8.804, 5.61, 22.879], [0.055, 1.504, 22.45], [5.308, 9.423, 21.344], [7.114, 0.392, 17.652], [5.306, 5.614, 22.876], [3.435, 1.268, 17.004], [0.008, 2.765, 14.473], [1.835, 9.275, 19.259], [7.059, 0.036, 21.051], [5.306, 2.8, 22.824], [8.807, 2.796, 22.832], [1.805, 9.425, 21.34], [1.803, 8.053, 22.812], [0.055, 8.013, 20.859], [7.057, 6.759, 22.449], [0.055, 0.04, 21.054], [8.806, 4.169, 21.357], [7.066, 2.759, 20.87], [5.302, 8.054, 22.818], [9.069, 0.07, 12.938], [3.557, 8.014, 20.86], [1.994, 6.788, 18.631], [0.182, 2.715, 18.846], [0.337, 9.088, 17.21], [1.784, 1.423, 18.948], [5.165, 0.09, 17.1], [8.986, 4.01, 19.243], [7.061, 8.008, 20.862], [3.555, 5.286, 21.063], [5.683, 5.6, 15.847], [3.56, 0.04, 21.056], [5.306, 4.174, 21.354], [1.808, 2.799, 22.824], [1.787, 3.892, 19.233], [9.107, 1.338, 18.74], [8.447, 9.183, 15.622], [0.054, 6.761, 22.446], [6.307, 9.084, 13.844], [3.528, 7.95, 18.794], [8.805, 0.353, 22.87], [8.733, 8.867, 18.911], [7.058, 5.286, 21.062], [1.803, 4.172, 21.353], [3.558, 2.762, 20.867], [3.835, 5.059, 14.788], [2.953, 4.943, 12.926], [8.727, 1.248, 15.815], [7.3, 6.12, 11.974], [7.52, 2.234, 13.851], [9.295, 3.149, 12.715], [5.248, 9.274, 19.255], [-0.039, 6.684, 15.09], [5.776, 0.883, 15.002], [6.672, 7.36, 15.303], [0.459, 1.073, 16.672]]}, "run_times": ["melt and quench of 2 cells with the learned potential PET-MAD, 64 runs (155 atoms): 1,972 to 4,486 s each on 4 vCPUs (AMD EPYC, Intel Xeon).", "r²SCAN relaxation in VASP, 128 runs (155 atoms): 1,279 to 12,850 s each on 16 vCPUs (AMD EPYC, Intel Xeon).", "HSE06 single point in VASP, 4 runs (155 atoms): 1,274 to 2,523 s each on 16 vCPUs (AMD EPYC, Intel Xeon)."]}